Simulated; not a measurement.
{"material": "amorphous SiO₂/largely crystalline HfO₂ with an oxide layer of 75% P and 25% Ge", "family": "dipole layers between amorphous silica and largely crystalline hafnia", "design": {"dopant": "P", "codopant": "Ge", "share": 25}, "added_cations_1e14_per_cm2": {"Ge": 1.81, "P": 5.44}, "method": "Learned potentials made this structure. NEP89 quenched the two films, and PET-MAD relaxed them, and then, with every mass set to 25 u, melted the middle of the stack at 5000 K, held it at 3200 K for 4.5 ps, cooled it to 1400 K in 9 ps and then to 100 K, and relaxed it. r²SCAN at 500 eV (PAW, Γ point, dipole correction) then relaxed it for up to 12 steps, towards 0.12 eV/Å. Atoms tagged 0 stayed where the potentials put them, and those tagged 2 moved as one body. The undoped stacks' and crystalline oxides' values were calculated beforehand in the DFT code, with the same PAW files. A threshold shift is the vacuum step of a blank, which is the same stack with a layer of HfO₂, less this stack's. In trials with P alone, no chain of bonds joined the silica to the hafnia in 3 of 16 cells. The shift of such a cell is that of two separate faces with the oxide between them, and not of a bonded gate stack.", "check_against_measurements": "This method missed its check: for six elements, differences between mean shifts were 0.32 V off, where 0.25 was allowed and predicting no change gives 0.44. That supports a large change's direction, and not its size. The other quantities are unchecked. No measured shift was compared for Ge. No measured shift was compared for P.", "limits": "There is no silicon channel, gate metal or fixed charge, and the layer was put at the interface by hand. The potentials have no explicit long-range electrostatics. PET-MAD's energies favour large dipoles more than r²SCAN's do, so it probably exaggerates differences between layers. The slab's free faces can set its gap. The melt's height is fixed by an assumed volume for each oxide, which the added thickness mostly repeats.", "note": "This is one small glass. Its step scatters from glass to glass by 0.6 to 1.2 V, depending on the layer, so only the mean of many is a prediction. A state's shares are as the DFT code divides it among the atoms, and another division would give other shares.", "zero_of_the_shifts": "The blank only adds HfO₂ to HfO₂, which should shift nothing, yet its vacuum step lies 0.26 ± 0.05 V from that of the stack with no layer, for an unknown cause. So the zero of these shifts is unsure by about that much, and those from the blank were mostly more negative than the measured ones. This layer's mean shift is negative from the blank and positive from the stack with no layer, so the calculation doesn't show which way it moves a threshold.", "threshold_shift_of_all_cells_V": {"mean": -0.185, "standard_error": 0.107, "cells": 119, "mean_from_the_stack_with_no_layer": 0.08}, "r2SCAN": {"vacuum_step_hafnia_less_silica_eV": -0.816, "slab_gap_eV": 3.733, "highest_filled_state_shares": {"Si": 0.0, "O": 0.94, "Hf": 0.06, "Ge": 0.0, "P": 0.0}, "lowest_empty_state_shares": {"Si": 0.0, "O": 0.42, "Hf": 0.57, "Ge": 0.0, "P": 0.0}, "threshold_shift_V": -1.326, "largest_force_left_eV_per_angstrom": 0.495, "dopants": {"Ge": {"effective_coordination_number": 4.43, "oxygen_bond_angstrom": 1.784, "share_of_its_oxygens_on_Si": 0.5, "share_of_its_oxygens_on_Hf": 0.12}, "P": {"effective_coordination_number": 3.94, "oxygen_bond_angstrom": 1.532, "share_of_its_oxygens_on_Si": 0.26, "share_of_its_oxygens_on_Hf": 0.61}}, "Si_O_Si_bridges": 42, "oxygens_on_one_Si": 12, "O_O_bonds": 0}, "structure_from_the_learned_potentials": {"cell_angstrom": [10.5, 10.5, 30.0], "elements": "Si Si O O O Si O Si Si O O Si O O Si O O O O O O Si O O Si Si Si Si O O O Si O O O O Si O Si O O O O O Si O O O Si O O Si O Si O O Si O O O Si O Si O O O O O Si O Si O Hf O Hf O O O O O O O O O Hf Hf Hf Hf O O O O O O O Hf Hf Hf O O O O O Hf Hf O O O O Hf O Hf O O O Hf O Hf Hf O Hf O O Hf O O O O Hf Hf Hf O Hf O O O O O Hf O Hf O O O O O O O O Ge O O P O O O P P O O P O Ge O O O P O P O O", "tags": "110100111011100001001011010000100110001000000011011111000101111100111011111111111121212121222112112221222221222212122122121212212121112121111222111111111111111111111111111", "positions_angstrom": [[8.918, 6.261, 12.126], [5.74, 7.559, 9.489], [6.332, 1.3, 5.178], [3.839, 4.149, 11.437], [5.314, 8.679, 8.385], [4.929, 1.329, 6.031], [4.962, 1.827, 11.284], [7.859, 3.812, 10.515], [10.498, 10.043, 15.034], [9.841, 3.925, 6.905], [6.363, 4.094, 11.035], [8.991, 1.154, 11.447], [1.134, 3.598, 11.381], [1.359, 10.039, 5.424], [8.41, 9.022, 7.372], [3.289, 8.158, 5.604], [5.456, 6.79, 6.401], [8.82, 4.857, 11.328], [3.045, 9.826, 7.617], [9.927, 9.384, 6.943], [4.534, 6.628, 9.999], [8.284, 3.799, 7.366], [2.506, 1.722, 10.139], [8.829, 1.782, 12.975], [10.483, 0.13, 6.069], [10.473, 7.077, 14.538], [7.74, 1.018, 5.952], [6.879, 6.454, 7.095], [4.402, 2.863, 6.111], [0.426, 1.409, 6.94], [0.023, 1.246, 10.97], [3.821, 6.833, 6.384], [3.861, 0.31, 5.341], [3.543, 4.756, 15.61], [6.636, 0.194, 19.867], [8.003, 7.577, 6.767], [0.567, 2.962, 7.331], [3.082, 6.84, 7.862], [1.046, 2.36, 10.351], [7.867, 2.301, 6.938], [8.279, 9.181, 8.964], [9.19, 0.723, 5.198], [6.716, 6.516, 8.715], [3.444, 5.372, 5.757], [4.472, 10.071, 8.39], [1.948, 3.514, 6.756], [6.756, 1.178, 14.307], [4.2, 10.305, 9.958], [2.856, 9.693, 5.987], [10.224, 6.366, 13.086], [8.1, 2.216, 10.671], [3.442, 5.828, 9.086], [6.516, 8.319, 10.695], [5.536, 2.299, 14.672], [8.104, 3.951, 8.958], [0.556, 2.949, 8.949], [3.469, 4.04, 6.707], [0.342, 8.637, 14.348], [7.447, 10.14, 6.734], [8.962, 10.392, 14.458], [5.161, 3.339, 11.793], [3.013, 0.348, 12.324], [2.322, 4.68, 11.55], [2.19, 5.239, 13.097], [3.98, 4.497, 8.212], [5.157, 0.792, 7.565], [2.238, 5.586, 10.175], [8.431, 10.143, 11.377], [3.647, 0.927, 10.97], [7.414, 4.981, 6.67], [8.065, 8.798, 10.53], [8.915, 7.539, 11.126], [5.843, 2.053, 19.648], [9.101, 1.24, 17.891], [5.103, 7.428, 19.704], [5.775, 3.234, 21.23], [9.576, 8.082, 21.134], [5.97, 3.257, 15.913], [6.424, 6.692, 15.378], [1.787, 8.351, 21.085], [6.404, 1.599, 17.687], [5.802, 5.659, 20.286], [2.367, 9.55, 24.814], [2.536, 5.785, 20.5], [2.365, 2.866, 23.288], [2.602, 1.95, 19.334], [5.864, 8.115, 23.294], [5.635, 5.2, 16.51], [4.115, 6.711, 22.808], [4.238, 3.395, 19.133], [9.366, 9.546, 24.819], [7.615, 9.233, 23.001], [2.364, 1.49, 24.761], [7.738, 3.013, 19.41], [9.853, 3.689, 17.41], [4.117, 0.2, 24.386], [0.717, 6.665, 20.718], [7.949, 2.896, 17.25], [2.365, 6.74, 24.764], [0.615, 9.233, 22.998], [0.618, 6.712, 22.807], [6.506, 8.284, 18.711], [0.615, 3.983, 22.996], [5.865, 2.867, 23.288], [7.616, 0.199, 24.387], [2.363, 4.298, 24.815], [7.614, 6.713, 22.808], [9.124, 0.109, 21.251], [4.114, 1.462, 22.804], [7.616, 5.45, 24.387], [0.618, 1.461, 22.803], [9.366, 2.866, 23.288], [7.101, 4.877, 17.867], [5.867, 4.294, 24.817], [4.245, 0.807, 19.024], [4.115, 5.45, 24.389], [7.617, 1.462, 22.804], [2.548, 6.178, 16.837], [0.616, 5.449, 24.386], [9.366, 6.737, 24.761], [7.87, 9.274, 20.605], [4.116, 3.984, 23.0], [9.498, 5.562, 20.142], [9.366, 8.116, 23.292], [6.022, 8.31, 21.197], [4.118, 9.236, 22.997], [9.365, 1.486, 24.757], [9.211, 9.414, 18.889], [2.366, 8.116, 23.291], [0.464, 10.112, 20.92], [0.616, 0.2, 24.384], [0.996, 3.667, 15.538], [4.004, 4.465, 20.84], [7.679, 9.901, 16.967], [5.865, 9.544, 24.822], [3.184, 9.614, 14.441], [9.366, 4.296, 24.816], [2.669, 3.024, 21.117], [5.872, 10.123, 17.956], [1.046, 1.325, 20.287], [7.67, 4.903, 19.872], [5.866, 1.484, 24.756], [7.616, 3.984, 22.998], [5.863, 6.735, 24.763], [10.187, 9.856, 16.634], [2.458, 9.328, 16.79], [1.504, 9.919, 18.956], [3.629, 7.478, 15.6], [8.71, 2.193, 15.433], [2.363, 4.088, 14.438], [4.23, 1.42, 14.959], [4.419, 6.126, 17.806], [9.019, 10.255, 17.625], [1.092, 0.655, 14.661], [5.445, 3.298, 13.395], [8.94, 7.09, 15.218], [8.302, 1.282, 14.33], [2.328, 8.868, 18.319], [1.546, 2.318, 17.604], [1.542, 4.743, 17.786], [7.754, 6.165, 14.784], [1.044, 6.402, 15.501], [2.77, 0.892, 13.991], [2.516, 2.626, 13.536], [7.93, 4.764, 15.261], [7.652, 6.314, 13.216], [3.623, 8.972, 15.719], [1.684, 7.467, 18.309], [0.823, 3.567, 17.094], [4.906, 9.524, 16.295], [3.779, 8.738, 18.808]]}, "structure_after_r2SCAN": {"cell_angstrom": [10.5, 10.5, 30.0], "elements": "Si Si O O O Si O Si Si O O Si O O Si O O O O O O Si O O Si Si Si Si O O O Si O O O O Si O Si O O O O O Si O O O Si O O Si O Si O O Si O O O Si O Si O O O O O Si O Si O Hf O Hf O O O O O O O O O Hf Hf Hf Hf O O O O O O O Hf Hf Hf O O O O O Hf Hf O O O O Hf O Hf O O O Hf O Hf Hf O Hf O O Hf O O O O Hf Hf Hf O Hf O O O O O Hf O Hf O O O O O O O O Ge O O P O O O P P O O P O Ge O O O P O P O O", "tags": "110100111011100001001011010000100110001000000011011111000101111100111011111111111121212121222112112221222221222212122122121212212121112121111222111111111111111111111111111", "positions_angstrom": [[9.01, 6.366, 12.124], [5.751, 7.569, 9.494], [6.332, 1.3, 5.178], [3.905, 4.102, 11.448], [5.314, 8.679, 8.385], [4.929, 1.329, 6.031], [5.013, 1.796, 11.235], [7.905, 3.888, 10.531], [10.798, 9.883, 15.04], [9.841, 3.925, 6.905], [6.384, 4.113, 10.984], [9.11, 1.167, 11.491], [1.194, 3.504, 11.364], [1.359, 10.039, 5.424], [8.41, 9.022, 7.372], [3.289, 8.158, 5.604], [5.456, 6.79, 6.401], [8.815, 4.996, 11.299], [3.045, 9.826, 7.617], [9.927, 9.384, 6.943], [4.537, 6.64, 9.996], [8.284, 3.799, 7.366], [2.577, 1.706, 10.053], [9.198, 1.644, 13.072], [10.483, 0.13, 6.069], [10.753, 6.941, 14.465], [7.74, 1.018, 5.952], [6.879, 6.454, 7.095], [4.402, 2.863, 6.111], [0.426, 1.409, 6.94], [0.092, 1.155, 10.869], [3.821, 6.833, 6.384], [3.861, 0.31, 5.341], [3.748, 4.547, 15.396], [6.787, -0.272, 19.786], [8.003, 7.577, 6.767], [0.567, 2.962, 7.331], [3.082, 6.84, 7.862], [1.104, 2.3, 10.302], [7.867, 2.301, 6.938], [8.279, 9.181, 8.964], [9.19, 0.723, 5.198], [6.716, 6.516, 8.715], [3.444, 5.372, 5.757], [4.472, 10.071, 8.39], [1.948, 3.514, 6.756], [7.05, 1.062, 14.24], [4.241, 10.265, 9.95], [2.856, 9.693, 5.987], [10.374, 6.344, 12.992], [8.244, 2.346, 10.868], [3.456, 5.827, 9.086], [6.545, 8.316, 10.698], [5.779, 2.14, 14.585], [8.104, 3.951, 8.958], [0.556, 2.949, 8.949], [3.469, 4.04, 6.707], [0.596, 8.511, 14.279], [7.447, 10.14, 6.734], [9.227, 10.285, 14.612], [5.242, 3.297, 11.772], [3.041, 0.255, 12.223], [2.374, 4.6, 11.525], [2.218, 5.119, 13.061], [3.98, 4.497, 8.212], [5.157, 0.792, 7.565], [2.27, 5.529, 10.169], [8.4, 10.221, 11.359], [3.693, 0.91, 10.923], [7.414, 4.981, 6.67], [8.076, 8.851, 10.538], [8.996, 7.652, 11.143], [5.935, 1.602, 19.464], [9.55, 0.895, 17.937], [5.508, 6.882, 19.405], [5.917, 2.728, 21.149], [9.475, 7.414, 21.036], [6.152, 2.996, 15.892], [6.774, 6.752, 15.62], [1.705, 7.738, 20.891], [6.791, 1.185, 17.612], [5.811, 5.135, 20.311], [2.41, 8.884, 24.704], [2.421, 5.087, 20.491], [2.408, 2.2, 23.178], [2.685, 1.38, 19.235], [5.908, 7.449, 23.184], [6.215, 4.874, 16.51], [4.158, 6.045, 22.698], [4.31, 2.935, 19.093], [9.41, 8.88, 24.709], [7.658, 8.567, 22.891], [2.408, 0.824, 24.651], [7.938, 2.476, 19.586], [10.154, 3.503, 17.516], [4.16, -0.466, 24.276], [0.668, 6.023, 20.669], [8.358, 2.534, 17.547], [2.409, 6.074, 24.654], [0.658, 8.567, 22.888], [0.661, 6.046, 22.697], [7.046, 7.806, 18.715], [0.658, 3.317, 22.886], [5.908, 2.201, 23.178], [7.66, -0.467, 24.277], [2.406, 3.632, 24.705], [7.657, 6.047, 22.698], [9.232, -0.495, 21.31], [4.157, 0.796, 22.694], [7.659, 4.784, 24.277], [0.661, 0.795, 22.693], [9.409, 2.2, 23.178], [7.335, 4.373, 18.038], [5.91, 3.628, 24.707], [4.506, 0.423, 18.728], [4.158, 4.784, 24.279], [7.66, 0.796, 22.694], [2.946, 5.963, 16.613], [0.659, 4.783, 24.276], [9.409, 6.071, 24.651], [7.92, 8.732, 20.616], [4.159, 3.318, 22.89], [9.467, 4.781, 20.528], [9.409, 7.45, 23.182], [6.081, 7.758, 21.093], [4.162, 8.57, 22.887], [9.409, 0.82, 24.647], [9.83, 9.099, 18.968], [2.41, 7.45, 23.181], [0.527, 9.636, 20.756], [0.66, -0.466, 24.274], [1.159, 3.483, 15.52], [4.01, 3.945, 20.78], [8.201, 9.463, 17.104], [5.908, 8.878, 24.712], [3.507, 9.493, 14.298], [9.409, 3.63, 24.705], [2.786, 2.344, 21.035], [6.302, 9.683, 17.844], [0.956, 0.873, 20.038], [7.635, 4.162, 20.56], [5.91, 0.818, 24.646], [7.659, 3.318, 22.888], [5.906, 6.069, 24.653], [10.665, 9.586, 16.649], [3.04, 9.438, 16.732], [2.239, 9.667, 19.053], [3.939, 7.423, 15.554], [8.905, 2.112, 15.535], [2.469, 3.932, 14.357], [4.464, 1.264, 14.803], [4.793, 5.789, 17.655], [9.531, 9.906, 17.699], [1.368, 0.503, 14.674], [5.676, 3.171, 13.33], [9.283, 6.907, 15.27], [8.588, 1.188, 14.416], [2.946, 8.718, 18.147], [1.829, 2.174, 17.567], [1.821, 4.653, 17.676], [7.962, 6.216, 14.824], [1.362, 6.23, 15.345], [2.976, 0.761, 13.904], [2.674, 2.484, 13.459], [7.955, 4.736, 15.135], [7.814, 6.513, 13.283], [4.051, 8.92, 15.571], [2.234, 7.399, 17.965], [1.105, 3.432, 17.084], [5.416, 9.391, 16.019], [4.412, 8.414, 18.55]]}, "run_times": ["melt and quench of 2 cells with the learned potential PET-MAD, 64 runs (171 atoms): 2,592 to 8,457 s each on 4 vCPUs (AMD EPYC, Intel Xeon).", "r²SCAN relaxation, 127 runs (171 atoms): 116 to 1,870 s each on 16 vCPUs (AMD EPYC, Intel Xeon).", "HSE06 single point, 4 runs (171 atoms): 499 to 594 s each on 16 vCPUs (AMD EPYC)."]}